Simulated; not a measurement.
{"formula": "Ru3Si", "space_group": "P4/mmm", "property": "surface energy and work function", "of": {"face": "(0 0 1)", "termination": "half a plane of Si, with Ru at 1.45 Å beneath it as cut"}, "method": {"name": "r²SCAN on a slab", "program": "dft", "known_error": "In our r²SCAN tests, work functions were 0.2 eV too low on average and up to 0.7 (37 faces of 16 crystals), and five elements' mean surface energies within 21% of measurement; compounds' are untested."}, "notes": ["The surface stress is rough: in our test on one face of a metal, it went from 0.8 to 1.9 N/m with the mesh and the thickness.", "The cut leaves half of one plane on each side, and a face that ends in a whole plane can have very different values.", "The cut breaks 50.7 Ru–Si (2.46 Å) and 12.7 Ru–Ru (2.90 Å) bonds per nm², for the two new faces together.", "The slab is bare and stoichiometric. A learned potential (PET-OMat) chose its cut and starting positions, from which r²SCAN relaxed it. A reconstruction may have been missed, and no other thickness was tried."], "structure": {"cell": {"a": 2.808, "c": 6.59}, "sites": [["Ru", "1a", 0, 0, 0], ["Ru", "2h", 0.5, 0.5, 0.28], ["Si", "1b", 0, 0, 0.5]], "relaxed_in": "r²SCAN", "starting_structure": "a calculated one from the Alexandria database", "slab": {"atoms": 16, "thickness_A": 13.2, "surface_cell": {"a": 3.97, "b": 3.97, "gamma": 90.0}}}, "values": {"surface_energy_J_per_m2": 2.52, "work_function_eV": 4.66, "tensile_surface_stress_averaged_over_directions_N_per_m": 1.9, "outer_atoms_move_out_from_slab_middle_A": {"Si": -0.27}}, "ground_state": {"method": "r²SCAN", "program": "dft", "energy_above_hull_meV_per_atom": 76, "magnetic_order": "none"}, "run_times": {"this_property": ["The learned potential PET-OMat, first guess at the structure, which DFT may not use (4 atoms): 12 s on 4 vCPUs (AMD EPYC).", "The learned potential PET-OMat, screening and relaxations of candidate slabs, 3 runs (at most 112 atoms): from 23 s (1 face) to 93 s (14 faces) on 16 vCPUs (AMD EPYC), summing to 2.6 min.", "r²SCAN relaxation in a fixed cell, 2 runs (cell with vacuum): 44 s (16 atoms, 100 k-points, 4 steps) and 2.1 min (28 atoms, 65 k-points, 6 steps) on 4 vCPUs (Intel Xeon).", "r²SCAN single point (28 atoms, 140 k-points, cell with vacuum): 1.8 min on 16 vCPUs (Intel Xeon).", "r²SCAN single point, 3 runs: from 15 s (8 atoms, 1,960 k-points) to 23 s (16 atoms, 196 k-points, cell with vacuum) on 4 vCPUs (Intel Xeon 6975P-C), summing to 56 s.", "r²SCAN relaxation in a fixed cell, 3 runs (24 atoms, 78 k-points, cell with vacuum): from 15 s to 26 s (both of those: 6 steps) on 16 vCPUs (AMD EPYC), summing to 64 s.", "r²SCAN single point, 3 runs (24 atoms, 180 k-points, cell with vacuum): 24 to 99 s each on 16 vCPUs, summing to 2.7 min.", "r²SCAN single point (4 atoms, 4,320 k-points): 31 s on 4 vCPUs (Intel Xeon).", "Together these used 2.5 vCPU-hours.", "These runs were for 5 cuts of its faces together."]}}